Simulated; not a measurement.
{"formula": "LiAgCl2", "space_group": "P-4m2", "property": "spin–orbit splittings at the band edges", "method": {"name": "r²SCAN with spin–orbit coupling", "program": "dft", "known_error": "In our tests on 11 semiconductors with no atom heavier than tellurium, r²SCAN's split-off energies were typically 5% under the measured ones (in Carrier and Wei, arXiv:cond-mat/0403409), while its gaps are usually too narrow, and its spin splittings have had only one test against measurement (Sakano et al., arXiv:1205.3005)."}, "notes": ["The bands, and so the gap, were made self-consistent with spin–orbit coupling, with no atom moved.", "Coordinates of k are in the reciprocal axes of the conventional cell.", "The remaining notes are on the crystal's structure and ground state.", "r²SCAN puts Cu's and Ag's filled d levels too high, so such a compound's gap is typically 1 to 2 eV too narrow, and can close."], "values": {"r²SCAN_gap_without_the_coupling_eV": 3.04, "r²SCAN_gap_with_the_coupling_eV": 2.97, "valence_top_at": "near k = (0.02, 0.02, 0)", "conduction_bottom_at": "Γ", "valence_spin_splitting_meV": 12, "valence_spin_splitting_coefficient_α_eV_Å": 0.12, "conduction_spin_splitting_meV": 0, "conduction_spin_splitting_coefficient_α_eV_Å": "under 0.05"}, "structure": {"cell": {"a": 3.989, "c": 5.882}, "sites": [["Li", "1a", 0, 0, 0], ["Ag", "1c", 0.5, 0.5, 0.5], ["Cl", "2g", 0, 0.5, 0.2192]], "relaxed_in": "r²SCAN", "starting_structure": "a calculated one from the Alexandria database"}, "ground_state": {"method": "r²SCAN", "program": "dft", "energy_above_hull_meV_per_atom": 29, "magnetic_order": "none"}, "notes_on_the_results": {"notes": ["Without the coupling, neither edge is a threefold level that lies clear of the other bands, so no split-off energy is given.", "Spins at the valence edge: the band's two branches lie 12 meV apart. The edge lies 0.046 Å⁻¹ from Γ, where time reversal makes them meet, and 1.5 meV higher than the band there. Near Γ they part by 2αk, with a linear coefficient α of 0.12 eV Å across [0 0 1] and next to nothing along it. The two branches carry next to no spin.", "Spins at the conduction edge: the band's two branches lie within 1 meV of each other. Near Γ they have no splitting that is linear in k, or one with a coefficient under 0.05 eV Å. The fit gives about 0.009, which is too small to be resolved here."]}, "run_times": {"this_property": ["r²SCAN+SOC single point with band energies (4 atoms, 96 k-points, with a search for the band edges over many further k-points): 13 s on 16 vCPUs (Intel Xeon)."]}}